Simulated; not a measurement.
{"formula": "RbUPuO6", "space_group": "C2/m", "property": "orbital make-up of the electronic states", "method": {"name": "r²SCAN+U (U = 1 eV on uranium and 1 eV on Pu), with Löwdin's projections of the states", "program": "dft", "known_error": "We haven't tested it with a U on an f shell, and without a U another choice of orbitals often changes a share by 10 to 60% of itself, and typically moves a centre by 0.1 eV, or by 0.3 for an early metal's d and 0.7 for a metal's p."}, "notes": ["The DFT code projects the states on free atoms' orbitals, made orthogonal by Löwdin's method, and our own script averages over energy, so counts and shares are approximate.", "A shell's centre is the mean energy of the middle 80% of its filled states, over all its element's atoms, and its marks are the means around their 10% and 90% points. Its count includes its share of the bonds, so a formally empty shell has one too.", "What a shell has below the lowest energy that is counted, as in the 2s bands of N, O and F, is left out, so its count can be short.", "Energies are from the valence-band top, and states are counted down to −12 eV, or −17 for Rb 4p. A shell may have gaps between its marks, so its centre is a mean and needn't be a level. Weight in a distant band can pull a mark far out, and the centre too.", "The U lowers the filled states of the shell that it acts on and raises the empty ones, so these figures depend on its size.", "In reality the 5f states of U and Pu are much changed by spin–orbit coupling and by correlation, which are left out, so their figures are only a rough guide.", "The shares of the highest filled and the lowest empty state are means over any states that are degenerate with them. Those within 0.3 eV can differ, since a flatter band nearby can outweigh that state.", "The rest of the states lies in shells that aren't named, such as most elements' outer s, or in no orbital, as between the atoms. Most metals' empty p shells aren't projected on, so their neighbours' counts and shares take in part of that weight.", "The d shells of U and Pu are wide enough to take in part of the neighbours' states, so their weight in the filled states can be too high.", "These states are calculated without spin–orbit coupling, which would split Rb 4p.", "The remaining notes are on the crystal's structure and ground state.", "In our tests on UO₂, CeO₂ and CeF₃, the gap in r²SCAN+U was about 1 to 3 eV too narrow (against the measured gaps in Chen and Kaltsoyannis, J. Phys. Chem. C 126, 11426, 2022; Lukens et al., Chemical Science, 2023; and Itoh et al., Journal of Luminescence, 2009).", "r²SCAN+U can choose the wrong magnetic order, or give one to a crystal that really has none."], "caution": "The crystal's structure or ground state is in some doubt; see the notes after the results.", "values": {"filled_shells": {"Rb 4p": {"electrons_per_atom": 6.0, "centre_eV": -10.11, "lower_mark_eV": -10.2, "upper_mark_eV": -10.1}, "U 6d": {"electrons_per_atom": 1.7, "centre_eV": -3.58, "lower_mark_eV": -4.4, "upper_mark_eV": -2.2}, "U 5f": {"electrons_per_atom": 2.4, "centre_eV": -2.27, "lower_mark_eV": -3.3, "upper_mark_eV": -0.9}, "Pu 6d": {"electrons_per_atom": 1.5, "centre_eV": -3.39, "lower_mark_eV": -4.3, "upper_mark_eV": -2.0}, "Pu 5f": {"electrons_per_atom": 4.6, "centre_eV": -1.81, "lower_mark_eV": -3.2, "upper_mark_eV": -0.4}, "O 2p": {"electrons_per_atom": 4.6, "centre_eV": -2.45, "lower_mark_eV": -4.0, "upper_mark_eV": -0.8}}, "shares_within_0.3_eV_of_the_valence_band_top_percent": {"O 2p": 54, "Pu 5f": 39, "U 5f": 2, "the rest": 4}, "shares_within_0.3_eV_of_the_conduction_band_bottom_percent": {"Pu 5f": 86, "O 2p": 6, "U 5f": 6, "the rest": 2}, "shares_of_the_highest_filled_state_percent": {"O 2p": 54, "Pu 5f": 42, "the rest": 4}, "shares_of_the_lowest_empty_state_percent": {"Pu 5f": 64, "U 5f": 20, "O 2p": 11, "the rest": 5}, "other_spins_edge_below_the_valence_band_top_eV": 0.62, "other_spins_edge_above_the_conduction_band_bottom_eV": 0.55, "top_and_bottom_have_opposite_spins": false}, "structure": {"cell": {"a": 13.707, "b": 7.774, "c": 7.977, "beta": 125.4}, "sites": [["Rb", "4i", 0.4027, 0, 0.6696], ["U", "2a", 0, 0, 0], ["U", "2c", 0, 0, 0.5], ["Pu", "4e", 0.25, 0.25, 0], ["O", "4i", 0.0626, 0, 0.3004], ["O", "4i", 0.3196, 0, 0.0695], ["O", "8j", 0.1202, 0.1855, 0.6747], ["O", "8j", 0.1231, 0.1943, 0.0615]], "relaxed_in": "r²SCAN+U (U = 1 eV on uranium and 1 eV on Pu)", "starting_structure": "a calculated one from the Alexandria database"}, "ground_state": {"method": "r²SCAN+U", "program": "dft", "energy_above_hull_meV_per_atom": 107, "magnetic_order": "ferromagnetic"}, "notes_on_the_results": {"notes": ["The highest energy at which Rb 4p holds most of the states is −10.07 eV, and the next band begins 5.30 eV above that.", "The remaining notes are on the crystal's structure and ground state.", "The crystal's relaxation began in space group Imma with 18 atoms in the primitive cell, and didn't keep that symmetry.", "The ground state's moments on plutonium are the spins alone, without the orbital moments that spin–orbit coupling brings. The real moments on plutonium, and their order, may be quite different, or they may vanish.", "The electrons with a U may settle in several states, and this is the lowest that a search found in this cell. An order of f orbitals can distort a crystal far more here than it really does."]}, "run_times": {"this_property": ["r²SCAN+U single point with density of states (18 atoms, 5×5×5 k-mesh, 10×10×10 k-mesh for the density of states, spin-polarised): 4.0 min on 16 vCPUs (Intel Xeon)."]}}